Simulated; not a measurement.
{"formula": "PtOF2", "space_group": "Pca2_1", "property": "point defect", "of": {"defect": "F on O's site"}, "method": {"name": "r²SCAN+rVV10 supercell at one k-point, searched from several starting structures in PBEsol, relaxed in VASP, given its energies by single points in our DFT code, corrected for its size, and set against HSE06's band edges", "program": "VASP 6.6.1 for the supercells' structures, with our DFT code for their energies, our DFT code for the band edges and the permittivity, our DFT code for the search for higher spins, and pydefect 0.10.1 for the correction", "known_error": "This sort of defect wasn't checked systematically, but donors' levels deeper than 0.1 eV were 0.4 eV from measured ones on average, and anion vacancies' 0.6 eV; formation energies were 0.5 eV off for Schottky and Frenkel pairs, nearly all in halides, and a like calculation of neutral oxygen vacancies was 0.8 eV off. All those tests but the oxygen vacancies' had VASP's energies for the supercells, and not our DFT code's. For those energies the cells weren't relaxed again in our DFT code, which would usually change the energies only slightly. A capture's relaxation and emission peak are more sensitive to that."}, "notes": ["Charges from +1 to −1 were calculated, in a supercell of 64 atoms whose images lie 9.8 Å apart. There, at one mean-value k-point, away from Γ, VASP relaxed ten defect structures with PBEsol, and then, with r²SCAN+rVV10, the best at each charge that the defect held. A relaxation stops, often at its first step in the second functional, once it is predicted to gain under 4 meV more in the first or 8 meV in the second, and that gain is counted. One that runs out of steps may have up to 50 meV left. The size correction (after Kumagai and Oba) uses a static permittivity of 4.4 to 8.6 by axis.", "The remaining notes are on the crystal's structure and ground state.", "With spin–orbit coupling a gap in r²SCAN+rVV10 is usually too narrow, so it needn't be nearer the real one than the gap without."], "caution": "Some of these results are doubtful; see the notes after them.", "values": {"host_band_gap_eV": 2.42, "stable_charges": [1, 0, -1], "transition_levels": [{"charges": "+1/0", "above_valence_band_eV": 1.36, "below_conduction_band_eV": 1.05}, {"charges": "0/-1", "above_valence_band_eV": 2.19, "below_conduction_band_eV": 0.22}], "formation_energy_with_fermi_level_at_valence_band_top_eV": {"+1": -0.16, "0": 1.2, "-1": 3.4}, "formation_energy_with_fermi_level_in_mid_gap_eV": 1.05, "growth_for_these_energies": {"chemical_potentials_from_elements_at_0_K_eV": {"F": -1.79, "O": -0.94}, "in_equilibrium_with": ["the phases into which the crystal would decompose, in its place", "solid PtF₄ from the Materials Project", "solid PtO₂ from the Materials Project", "solid Pt₃O₄ from the Materials Project"]}, "unpaired_electrons": {"+1": 0, "0": 1, "-1": 2}, "capture_of_a_carrier": {"charge_before": 0, "captures": "hole", "zero_phonon_line_eV": 1.36, "relaxation_energy_eV": 0.25, "mean_phonon_energy_meV": 49, "huang_rhys_factor": null, "classical_barrier_to_nonradiative_capture_eV": null, "emission_peak_if_radiative_eV": 1.12, "emission_width_at_300_K_eV": 0.3}}, "structure": {"cell": {"a": 4.895, "b": 7.478, "c": 4.938}, "sites": [["Pt", "4a", 0.007, 0.1625, 0], ["O", "4a", 0.1461, 0.0721, 0.3508], ["F", "4a", 0.1541, 0.3816, 0.1218], ["F", "4a", 0.1644, 0.7339, 0.1675]], "relaxed_in": "r²SCAN+rVV10", "starting_structure": "a calculated one from the Open Quantum Materials Database"}, "ground_state": {"method": "r²SCAN+rVV10", "program": "our DFT code", "energy_above_hull_meV_per_atom": 40, "magnetic_order": "none"}, "notes_on_the_results": {"notes": ["Aligned by the mean electrostatic potential, HSE06's valence-band top lies 1.04 eV below r²SCAN+rVV10's, and its conduction-band bottom 0.42 eV above r²SCAN+rVV10's, whose gap is 0.95 eV with the supercell's settings. These values leave out spin–orbit coupling, which narrows the ground state's gap by 0.18 eV. Unless it is said below, a deep level stays put while those edges move, so its depth changes by that edge's shift.", "The formation energies and levels are from single points in our DFT code with r²SCAN+rVV10, at the same k-point, on the structures that VASP relaxed: the perfect cell's and the defect's at charges of +1, 0 and −1. The elements' energies are our DFT code's too, as the chemical potentials are. The structures, the spins, the orbitals that decide which states count and the relaxation that follows a capture are VASP's. So are r²SCAN's own gap and band edges above.", "At a charge of +1, it has 3 Pt at 2.05 to 2.17 Å, where O had 3 Pt at 1.97 to 2.04 Å. At a charge of 0, with one unpaired electron and 52% of the atoms' spin on one Pt, it has 3 Pt at 2.05 to 2.16 Å, where O had 3 Pt at 1.97 to 2.04 Å. At a charge of −1, with two unpaired electrons and 67% of the atoms' spin on two Pt, it has 3 Pt at 2.01 to 2.21 Å, where O had 3 Pt at 1.97 to 2.04 Å.", "By these energies the crystal can't form from F₂ and O₂ at 1000 K and 1 bar (−1.09 eV for F and −1.10 eV for O), so, of the growths that its competing phases allow, the one that needs the least of those gases is taken, whether or not it is the best. These energies put the crystal 40 meV per atom above its competing phases of other formulas, so it is taken as level with them, which narrows the chemical potentials' range or fixes them.", "Where a closed shell's last filled and first empty orbitals lay close in energy and were at least partly localised, our DFT code relaxed it in r²SCAN+rVV10 both without spin and as a triplet. For the charge of −1, where they lay 0.18 eV apart, the triplet was then relaxed in VASP too, and there it lies 0.18 eV lower than the closed shell, and so takes its place. No state with opposed spins and no net moment was sought.", "At a charge of 0 the defect can capture a hole from the valence-band top, which frees 1.36 eV. The atoms then move, by 1.3 amu^½ Å in mass-weighted distance, and give 0.25 eV to phonons, so the emission peaks at 1.12 eV. Of that relaxation, 0.04 eV is the correction for the cell's size, mostly for the ions' polarisation beyond it. The motion and its forces are only those within the cell. By the forces that set off that motion, the phonons' mean energy is 49 meV. That makes the band 0.26 eV wide at half its height in the cold, and 0.30 eV at 300 K. The classical barrier to capture and the Huang–Rhys factor are too sensitive to the small forces that were left on the initial structure to be given. Any error in HSE06's gap passes into these energies. Stiff modes rule the phonons' mean energy, so a Huang–Rhys factor made from it would be a lower bound. In our tests in GaN, this method's emission peaks were 0.15 to 0.9 eV too low.", "With the Fermi level less than 0.16 eV above the valence-band top its energy is below zero, so it would form until it had pushed the Fermi level back.", "The level (0/−1) lies inside r²SCAN's own conduction band, and would leave the gap if it moved with that edge to HSE06's. Each charge's spin was chosen at a k-point that splits degenerate levels, and in PBEsol unless another came close there or a triplet was run as above, so a higher one may be the true one. Only the nearest neighbours are listed, so longer bonds may be left out. In such a compound of Pt, HSE06's gap may be too wide as well as too narrow, and the levels' depths err with it. The edges' error also passes into the formation energies of charged states, and of those with a shallow or localised carrier.", "The remaining notes are on the crystal's structure and ground state.", "In our tests on compounds of Rh, Ir, Pd, Pt or Au with oxygen or a halogen, so narrow a gap in r²SCAN+rVV10 was typically 45 to 65% narrower than HSE06's, which may itself be too wide."]}, "run_times": {"this_property": ["Our DFT code, r²SCAN single point, 2 runs (16 atoms): 10 s (75 k-points) and 19 s (216 k-points) on 4 vCPUs (AMD EPYC).", "Our DFT code, r²SCAN single point with band energies (16 atoms, 75 k-points, bands at 95 k-points): 14 s on 16 vCPUs (AMD EPYC).", "Our DFT code, r²SCAN single point with band energies (16 atoms, 75 k-points, bands at 28 k-points): 15 s on 4 vCPUs (AMD EPYC).", "Our DFT code, HSE06 single point with band energies (16 atoms, 96 k-points, bands at 1 k-point): 93 s on 16 vCPUs (AMD EPYC).", "Our DFT code, r²SCAN single point with band energies (16 atoms, 96 k-points, bands at 4 k-points): 16 s on 4 vCPUs (AMD EPYC).", "Our DFT code, r²SCAN DFPT Γ-point phonons, permittivity and Born charges with their ground state (16 atoms, 150 k-points, further k-points of its own for the field's response): 90 s on 16 vCPUs (AMD EPYC).", "pydefect, finite-size charge corrections, 14 runs: 2 to 3 s each on 4 vCPUs, summing to 30 s.", "Our DFT code, r²SCAN+rVV10 relaxation of a supercell's atoms, to compare its spins, 2 runs (64 atoms, 1 k-point): 4.2 min (5 steps) and 11 min (spin-polarised, 6 steps) on 4 vCPUs (Intel Xeon).", "Our DFT code, r²SCAN+rVV10 single point, 4 runs (64 atoms, 1 k-point): from 33 s (charged cell) to 78 s (spin-polarised) on 4 vCPUs (Intel Xeon), summing to 3.4 min.", "Our DFT code, r²SCAN+rVV10 single point with band energies (16 atoms, 96 k-points, bands at 4 k-points): 34 s on 4 vCPUs (Intel Xeon).", "Its runs, timed or not, include those on the perfect crystal, and any on an element, but not those behind its hull of competing phases."]}}